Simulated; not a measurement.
{"formula": "Pb2HgCrO6", "space_group": "P-1", "property": "surface energy and band edges", "of": {"face": "(0 1 1)", "termination": "Pb (out of PbO), with O (out of PbO) at 1.04 Å and Hg at 1.36 Å beneath it as cut"}, "method": {"name": "r²SCAN+rVV10 on a slab, with HSE06 for the band edges that are marked so", "program": "dft", "known_error": "In our tests on ten faces, ionisation energies were on average 0.4 eV off in HSE06 and 0.8 in r²SCAN, and up to 1.1 and 1.7 too low (MgO), and seven faces' affinities 0.3 and 0.4 eV off on average, and up to 0.9 and 1.2; the surface energy is untested."}, "notes": ["Layers, chains or molecules can stay where the learned potential left them, with forces under the limit, so the outer atoms' moves are unsure.", "The cut isn't flat, but goes round some atoms.", "The cut breaks 3.0 Pb–O (2.66 Å) bonds per nm², besides 6.0 Pb–O (2.79 to 2.90 Å) and 3.0 Hg–O (2.73 Å) contacts, for the two new faces together.", "The slab is bare and stoichiometric. A learned potential (PET-OMat) chose its cut and starting positions, from which r²SCAN+rVV10 relaxed it, with its middle held. A reconstruction may have been missed.", "The remaining notes are on the crystal's structure and ground state.", "The gap in r²SCAN+rVV10 is typically 20 to 30% too narrow, by our tests."], "values": {"surface_energy_J_per_m2": 0.45, "ionisation_energy_eV": 5.33, "electron_affinity_eV": 3.35, "ionisation_energy_hse06_eV": 5.69, "electron_affinity_hse06_eV": 2.93, "gap_at_face_eV": 1.98, "tensile_surface_stress_averaged_over_directions_N_per_m": 0.3, "outer_atoms_move_out_from_slab_middle_A": {"Pb": -0.24}}, "structure": {"cell": {"a": 6.474, "b": 7.152, "c": 7.609, "alpha": 91.83, "beta": 92.36, "gamma": 111.58}, "sites": [["Pb", "2i", 0.1787, 0.2487, 0.3932], ["Pb", "2i", 0.221, 0.2453, 0.8657], ["Hg", "2i", 0.3134, 0.7999, 0.3669], ["Cr", "2i", 0.2995, 0.7351, 0.8519], ["O", "2i", 0.0537, 0.8906, 0.3678], ["O", "2i", 0.1622, 0.8898, 0.8701], ["O", "2i", 0.1584, 0.5501, 0.7097], ["O", "2i", 0.326, 0.6379, 0.0395], ["O", "2i", 0.4181, 0.2735, 0.625], ["O", "2i", 0.45, 0.1482, 0.2163]], "relaxed_in": "r²SCAN+rVV10", "starting_structure": "a measured one from the Crystallography Open Database", "slab": {"atoms": 100, "thickness_A": 24.4, "surface_cell": {"a": 6.47, "b": 10.61, "gamma": 102.6}}}, "ground_state": {"method": "r²SCAN+rVV10", "program": "dft", "energy_above_hull_meV_per_atom": 0, "magnetic_order": "none"}, "notes_on_the_results": {"notes": ["The values leave out spin–orbit coupling, which takes the crystal's gap from 1.98 to 2.00 eV, and can move both band edges."]}, "run_times": {"this_property": ["The learned potential PET-OMat, first guess at the structure, which DFT may not use (20 atoms): 13 s on 4 vCPUs (AMD EPYC).", "The learned potential PET-OMat, screening and relaxations of candidate slabs, 3 runs (at most 128 atoms): from 2.1 min (1 face) to 12 min (16 faces) on 16 vCPUs (AMD EPYC), summing to 18 min.", "r²SCAN+rVV10 relaxation in a fixed cell, 6 runs (cell with vacuum): from 39 s (60 atoms, 9 k-points, 9 steps) to 1.9 min (100 atoms, 6 k-points, 6 steps) on 16 vCPUs, summing to 8.3 min.", "r²SCAN+rVV10 single point, 12 runs: from 9 s (20 atoms, 48 k-points) to 96 s (60 atoms, 12 k-points, cell with vacuum) on 16 vCPUs (Intel Xeon), summing to 7.5 min.", "r²SCAN+rVV10 single point with band energies, 4 runs: from 8 s (20 atoms, 36 k-points, bands at 1 k-point) to 2.5 min (100 atoms, 8 k-points, bands at 17 k-points, cell with vacuum) on 16 vCPUs, summing to 4.5 min.", "r²SCAN+rVV10 single point with band energies (20 atoms, 24 k-points, bands at 1 k-point): 23 s on 4 vCPUs (Intel Xeon).", "HSE06 single point with band energies (20 atoms, 36 k-points, bands at 4 k-points): 51 s on 16 vCPUs (Intel Xeon).", "HSE06 single point, 3 runs (4 k-points, cell with vacuum): from 55 s (40 atoms) to 2.2 min (60 atoms) on 16 vCPUs (Intel Xeon), summing to 4.2 min.", "Together these used 11 vCPU-hours.", "These runs were for 3 cuts of its faces together."]}}